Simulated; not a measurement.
{"formula": "Ca(OH)Br", "space_group": "P6_3mc", "property": "spin–orbit splittings at the band edges", "method": {"name": "r²SCAN with spin–orbit coupling", "program": "dft", "known_error": "In our tests on 11 semiconductors with no atom heavier than tellurium, r²SCAN's split-off energies were typically 5% under the measured ones (in Carrier and Wei, arXiv:cond-mat/0403409), while its gaps are usually too narrow, and its spin splittings have had only one test against measurement (Sakano et al., arXiv:1205.3005)."}, "notes": ["The bands, and so the gap, were made self-consistent with spin–orbit coupling, with no atom moved.", "The remaining notes are on the crystal's structure and ground state.", "The gap in r²SCAN is typically 20 to 30% too narrow, by our tests."], "values": {"r²SCAN_gap_without_the_coupling_eV": 5.2, "r²SCAN_gap_with_the_coupling_eV": 5.04, "valence_top_at": "Γ", "conduction_bottom_at": "Γ", "valence_spin_splitting_meV": 0, "valence_spin_splitting_coefficient_α_eV_Å": "under 0.05", "conduction_spin_splitting_meV": 0, "conduction_spin_splitting_coefficient_α_eV_Å": "under 0.05"}, "structure": {"cell": {"a": 3.928, "c": 10.375}, "sites": [["Ca", "2b", "1/3", "2/3", 0], ["O", "2a", 0, 0, 0.0596], ["H", "2a", 0, 0, 0.1529], ["Br", "2b", "1/3", "2/3", 0.3094]], "relaxed_in": "r²SCAN", "starting_structure": "a calculated one from the Open Quantum Materials Database"}, "ground_state": {"method": "r²SCAN", "program": "dft", "energy_above_hull_meV_per_atom": 0, "magnetic_order": "none"}, "notes_on_the_results": {"notes": ["Without the coupling, neither edge is a threefold level that lies clear of the other bands, so no split-off energy is given.", "Spins at the valence edge: the band's two branches lie within 1 meV of each other. Near Γ they have no splitting that is linear in k, or one with a coefficient under 0.05 eV Å.", "Spins at the conduction edge: the band's two branches lie within 1 meV of each other. Near Γ they have no splitting that is linear in k, or one with a coefficient under 0.05 eV Å. The fit gives about 0.005, which is too small to be resolved here."]}, "run_times": {"this_property": ["r²SCAN+SOC single point with band energies (8 atoms, 108 k-points, with a search for the band edges over many further k-points): 8 s on 16 vCPUs (AMD EPYC)."]}}